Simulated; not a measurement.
{"material": "amorphous Al₅₀Hf₅₀ oxynitride with 18% N", "nominal_atomic_percent": {"Al": 19.19, "Hf": 19.19, "N": 11.09, "O": 50.53}, "how_its_cells_were_made": "The learned potential PET-MAD-S 1.6 cooled 6 melts of about 99 atoms (starting temperature 3900 to 4400 K) at 86 to 97 K/ps, with its pressure corrected to DFT's, to 45% of their starting temperature, and then to 300 K in a few ps. VASP, in r²SCAN+rVV10 without spin, then relaxed each glass's atoms and volume at 0 K. Springs kept the hot anions from pairing. So fast a quench leaves more disorder than a real glass has, and the composition may really crystallise or unmix.", "cell": "Number 3 of 6. One cell's values scatter about the glass's.", "atoms_in_the_cell": {"Al": 19, "Hf": 19, "N": 11, "O": 50}, "structure": {"method": "A learned potential's quench, last relaxed in r²SCAN+rVV10 by our DFT code.", "cubic_cell_side_angstrom": 10.552, "positions_angstrom": {"Al": [[6.94, 2.4, 7.66], [6.32, 0.25, 5.33], [2.08, 5.0, 10.04], [0.51, 3.29, 1.32], [9.91, 5.61, 6.26], [1.8, 3.6, 6.55], [3.0, 10.31, 7.13], [0.17, 6.15, 3.1], [1.88, 9.5, 4.62], [9.11, 3.37, 2.94], [9.43, 2.58, 5.79], [9.07, 10.38, 6.63], [5.36, 8.34, 5.95], [4.61, 0.31, 10.25], [10.2, 6.44, 9.17], [0.79, 8.1, 6.8], [3.19, 6.23, 2.07], [4.2, 2.76, 5.42], [3.2, 2.29, 8.7]], "Hf": [[7.22, 4.63, 9.78], [8.03, 1.43, 0.25], [9.08, 0.01, 3.28], [10.18, 2.99, 8.62], [6.98, 4.82, 5.34], [4.44, 5.11, 7.68], [1.45, 8.73, 1.94], [2.67, 8.27, 9.65], [6.19, 2.34, 2.94], [3.12, 6.27, 5.08], [8.29, 7.92, 5.02], [8.37, 7.9, 1.06], [10.2, 9.87, 9.76], [1.33, 1.59, 3.95], [4.42, 3.67, 0.68], [4.79, 8.89, 2.52], [6.33, 5.62, 2.39], [6.58, 9.59, 8.38], [5.43, 7.2, 10.18]], "N": [[2.21, 0.39, 5.61], [5.39, 1.64, 4.61], [10.47, 3.91, 6.51], [1.39, 9.53, 0.15], [9.85, 2.07, 4.08], [7.45, 3.96, 3.46], [5.51, 5.34, 0.49], [0.62, 10.11, 3.34], [2.58, 5.25, 6.65], [8.12, 10.35, 5.04], [3.38, 7.75, 1.08]], "O": [[2.73, 4.84, 1.12], [7.76, 3.12, 6.22], [3.0, 8.98, 3.38], [9.71, 1.4, 7.04], [4.6, 9.51, 6.95], [8.07, 2.69, 9.04], [5.95, 3.7, 8.32], [8.48, 8.58, 3.07], [1.33, 6.53, 9.75], [10.44, 4.52, 2.56], [6.98, 8.44, 6.62], [1.63, 2.25, 2.13], [2.47, 3.07, 4.91], [1.91, 6.31, 3.3], [9.99, 6.49, 4.66], [10.46, 7.4, 1.89], [6.59, 0.77, 7.1], [8.95, 10.03, 0.8], [6.26, 7.7, 1.68], [4.82, 3.75, 2.61], [4.81, 10.51, 1.47], [3.86, 2.84, 7.14], [7.0, 6.54, 4.16], [3.39, 4.13, 9.27], [6.39, 0.55, 9.79], [3.38, 0.53, 8.64], [8.0, 5.89, 1.04], [3.97, 1.96, 10.36], [8.61, 9.89, 8.28], [4.71, 6.78, 6.18], [3.83, 6.7, 8.94], [8.2, 6.0, 6.36], [1.96, 7.93, 5.52], [9.95, 8.9, 6.11], [6.56, 2.93, 0.68], [9.99, 1.3, 9.8], [4.62, 9.12, 9.62], [1.54, 2.6, 8.06], [9.22, 4.97, 9.13], [0.77, 3.82, 10.22], [4.5, 6.35, 3.25], [5.06, 4.39, 5.58], [1.67, 9.09, 7.95], [7.57, 1.01, 2.29], [9.34, 2.7, 1.31], [9.59, 7.87, 9.92], [0.05, 6.69, 7.47], [7.09, 8.35, 9.93], [6.33, 6.09, 8.7], [5.62, 9.24, 4.43]]}}, "density": {"method": "The volume that VASP's r²SCAN+rVV10 gave after the learned potential's quench.", "known_error": "It was 4% from the measured density (root mean square) in 45 oxide glasses and dense films.", "g_per_cm3": 6.87}, "thermal_conductivity": {"method": "Calculated by the harmonic theory of Allen and Feldman, in r²SCAN+rVV10 without spin, by our plane-wave PAW DFT code. That relaxed the cell's atoms again at its volume, to 0.003 eV/Å, and found its force constants by perturbation theory, at 500 eV and Γ. They were interpolated to 4×4×4 wavevectors, with the long-ranged forces of the Born charges. A mode's diffusivity sums its couplings to the others by the heat flux, and we gave that sum's delta function a Gaussian's standard deviation of 1.3 meV, which is four spacings of the lower half of the modes. The modes have Bose–Einstein statistics, and the structure is frozen at every temperature. Anharmonicity, the long free paths of sound waves, any electrons' heat and a film's interfaces are left out.", "known_error": "It usually reads low, and it failed its check on films. For about 55 bulk oxide glasses at room temperature, it gave a median 0.8 of the measured value, and 0.65 to 1.1 for eight in ten. About a quarter of those were measured as diffusivities, which we multiplied by our own heat capacities. For 19 oxide and nitride films the median was 0.8 too, but that range was 0.5 to 1.6, and it predicted the changes between one laboratory's films no better than assuming none. In–Zn and In–Ga–Zn oxides read 0.45 to 0.75, and no oxide of Hf or Zr could be checked. Other temperatures are nearly unchecked, and the cold values can be much lower still, as Si₃N₄'s was at 100 K.", "at_300_k_w_per_m_k": 0.876, "along_x_y_and_z_at_300_k_w_per_m_k": [0.892, 0.895, 0.842], "by_temperature_w_per_m_k": {"100 K": 0.392, "150 K": 0.565, "200 K": 0.699, "250 K": 0.801, "300 K": 0.876, "400 K": 0.975, "500 K": 1.03, "600 K": 1.07}}, "dielectric_response": {"method": "Perturbation theory in r²SCAN+rVV10 by our DFT code, on a shifted 2×2×2 mesh, with the ions' part from the harmonic modes at Γ. One soft mode can dominate that part in a cell.", "known_error": "These weren't themselves checked against measurements. In 356 oxide cells both constants were a median 2% above those of a method in VASP, whose static constant erred by about 25% against measured oxides. That one was 1.6 to 1.8 times too high for five of nine films with much La or Zr, and only 0.4 to 0.6 of the four highest measured constants, those of Nb₂O₅, SrTa₂O₆, LaLuO₃ and a bismuth borate.", "electronic_dielectric_constant": 4.08, "static_dielectric_constant": 16.2, "mean_born_charges_e": {"Al": 2.85, "Hf": 4.69, "N": -2.7, "O": -2.27}}, "run_times": ["r²SCAN+rVV10 relaxation, perturbation theory with a field and Allen–Feldman sums in our DFT code (99 atoms): 654 s on 16 vCPUs (AMD EPYC)."]}